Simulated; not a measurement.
{"formula": "AmCl4", "space_group": "P-1", "property": "relaxed structure and formation energy", "method": {"name": "r²SCAN+rVV10", "program": "dft", "known_error": "On compounds of Pa to Cm in our tests, with or without rVV10, it missed over 50 measured formation enthalpies by 0.07 to 0.08 eV per atom and 147 volumes by 2.2% on average."}, "notes": ["DFT took every step of the relaxation. No distortion of lower symmetry was looked for, except any that an order of spins or orbitals brings, so the crystal may be unstable against one.", "The values with spin–orbit coupling rest on a further run, with no atom moved and the spins started along c. All the others leave it out. With Pa to Cm we haven't tested the coupling's effect on the formation energy against measurement, and it can differ much between functionals and between programs.", "The hull is built from a list of measured and predicted phases of these elements, in the same method. Most of those were relaxed by a learned potential and then loosely by DFT, which in a few left the potential's cell as it was.", "In our tests the cohesive energies of Th to Cm missed by up to 1 eV per atom.", "The density takes Am's mass number as 243.", "A label such as Cl1 counts that element's sites, in the structure's order.", "Nearly all the compounds of Am from which the hull is built are copies of like elements' compounds, so a missing competing phase is likelier than usual.", "A partly filled 5f shell has several states in r²SCAN, and a calculation can end in one that is up to 0.1 eV per atom above the lowest, with another gap and another ranking of the magnetic orders. In our tests against measurement, r²SCAN bound trivalent americium too weakly, by about 0.8 eV for each Am atom, and tetravalent by 0.4. So it can make americium divalent where it really isn't.", "The moments on americium are the spins alone, without the orbital moment, which opposes the spin and is usually as large or larger. The real moments on americium, and their order, may be quite different, or they may vanish.", "Americium has no stable isotope, so this crystal is radioactive.", "Its two gaps alone don't show whether spin–orbit coupling has inverted the bands.", "With spin–orbit coupling a gap in r²SCAN+rVV10 is usually too narrow, unless the bands are inverted, so it needn't be nearer the real one than the gap without.", "r²SCAN+rVV10 can choose the wrong magnetic order, or give one to a crystal that really has none."], "caution": "Some of these results are doubtful; see the notes after them.", "values": {"formation_energy_eV_per_atom": -1.903, "energy_above_hull_meV_per_atom": 60, "cohesive_energy_eV_per_atom": 3.48, "band_gap_eV": 0.37, "gap_is_direct": false, "least_direct_gap_eV": 0.41, "density_g_per_cm3": 4.55, "volume_Å3_per_atom": 28.06, "magnetic_order": "ferromagnetic", "kind_of_order_is_decided_in_this_method": false, "net_moment_μB_per_formula_unit": 6.0, "formation_energy_with_spin_orbit_eV_per_atom": -1.925, "band_gap_with_spin_orbit_eV": 0.19, "dimensions_of_bonding": 2, "is_polar": false, "nearest_neighbours_Å": {"Cl–Cl": 2.09, "Am–Cl": 2.7}, "neighbours": {"Am": "7 Cl (6 at 2.70 to 2.79 and 1 at 3.13 Å) [1 more Cl at 3.73 Å]", "Cl1": "2 Am at 2.75 and 2.79 Å (100° apart)", "Cl2": "2 Am at 2.71 and 2.73 Å (104° apart)", "Cl3": "1 Cl at 2.09 Å and 1 Am at 3.13 Å", "Cl4": "2 Am at 2.70 and 2.74 Å (100° apart)"}, "lowest_mixture_of_other_formulas": [{"formula": "AmCl3", "space_group": "P6_3/m", "share_of_atoms": 0.8, "formation_energy_eV_per_atom": -2.402}, {"formula": "Cl2", "space_group": "Cmce", "share_of_atoms": 0.2, "formation_energy_eV_per_atom": -0.207, "structure_is_from": "the Materials Project"}], "energy_above_that_mixture_meV_per_atom": 60}, "structure": {"cell": {"a": 7.013, "b": 6.823, "c": 7.083, "alpha": 67.23, "beta": 67.15, "gamma": 70.04}, "sites": [["Am", "2i", 0.181, 0.0108, 0.1774], ["Cl", "2i", 0.0551, 0.711, 0.5674], ["Cl", "2i", 0.1249, 0.737, 0.0201], ["Cl", "2i", 0.3538, 0.0956, 0.4786], ["Cl", "2i", 0.4275, 0.2701, 0.8488]], "relaxed_in": "r²SCAN+rVV10", "before_relaxation": {"source": "a guess, made by putting other elements into another crystal's structure, with its cell estimated from like compounds, by learned potentials and a fit to DFT's volumes", "space_group": "P-1", "cell": {"a": 7.088, "b": 7.089, "c": 7.285, "alpha": 72.01, "beta": 65.04, "gamma": 74.37}, "sites": [["Am", "2i", 0.173, 0.0056, 0.1758], ["Cl", "2i", 0.0261, 0.7391, 0.5548], ["Cl", "2i", 0.0875, 0.7529, 0.02], ["Cl", "2i", 0.3617, 0.0824, 0.4847], ["Cl", "2i", 0.4518, 0.249, 0.8965]]}}, "notes_on_the_results": {"notes": ["Through its 7 Cl, Am shares edges with 3 Am.", "The strongest bonds, judged by their lengths, form layers, and the shortest contact between those is Cl–Cl at 3.51 Å.", "The formation energy is relative to double hcp Am (antiferromagnetic in r²SCAN+rVV10, unlike the real metal) and Cl₂ molecules.", "Another structure of this formula, one built by analogy with a form of NpCl₄, in space group I4_1/amd, lies 3 meV per atom above the crystal, which counts as a tie, and its volume is about 8% smaller.", "The magnetic order is undecided, since the lowest states are too close to rank with confidence.", "The gap depends on the order: in r²SCAN+rVV10 and on the same k-points, another state, with opposed spins and no net moment, has a gap that is 0.08 eV wider.", "The band gap is indirect, from Γ to the zone-boundary point k = (0, 0.5, 0.5). Both edges of the gap belong to the majority spin. The least direct gap within one spin lies at Γ. r²SCAN puts the filled 5f levels of americium too high and the empty ones too low, so the real gap may be much wider than r²SCAN's, as it was by 1.5 to 2 eV in our tests of three dioxides. Here k is in the reciprocal axes of the conventional cell."]}, "run_times": {"relaxation_and_ground_state": ["r²SCAN+rVV10 single point, 29 runs (spin-polarised): from 22 s (20 atoms, 40 k-points, light settings) to 2.6 min (20 atoms, 48 k-points, light settings) on 16 vCPUs, summing to 30 min.", "r²SCAN+rVV10 relaxation, 5 runs (spin-polarised): from 71 s (10 atoms, 150 k-points, 2 steps) to 12 min (10 atoms, 4×4×4 k-mesh, 17 steps) on 16 vCPUs, summing to 21 min.", "r²SCAN+rVV10 single point with band energies, 3 runs (10 atoms, spin-polarised): from 61 s (48 k-points, bands at 21 k-points) to 3.3 min (168 k-points, bands at 280 k-points) on 16 vCPUs (Intel Xeon), summing to 6.1 min.", "r²SCAN+rVV10+SOC single point with band energies, 2 runs (10 atoms, 48 k-points): 3.0 min (bands at 21 k-points) and 7.4 min (with a search for the band edges over many further k-points) on 16 vCPUs (Intel Xeon).", "Together these used 18 vCPU-hours."]}}